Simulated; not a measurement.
{"formula": "CaF2", "space_group": "Fm-3m", "property": "relaxed structure and ground state", "method": {"name": "r²SCAN", "program": "dft", "in_general": "The crystal is relaxed with density functional theory in a plane-wave PAW code, using r²SCAN, a meta-GGA functional, with spin. DFT starts from a learned potential's guess (PET-MAD or PET-OMat) where that lies near the starting structure, and from the starting structure too where the guess goes far. A few collinear magnetic orders are tried wherever a moment survives, and the relaxation keeps the starting symmetry unless such an order lowers it. All this is at 0 K, for perfectly ordered crystals, without zero-point energy, spin–orbit coupling, a Hubbard U or long-range dispersion forces."}, "values": {"volume_Å3_per_atom": 13.41, "density_g_per_cm3": 3.22, "formation_energy_eV_per_atom": -4.245, "cohesive_energy_eV_per_atom": 5.53, "band_gap_eV": 8.03, "least_direct_gap_eV": 8.29, "magnetic_order": "none"}, "structure": {"cell": {"a": 5.439}, "sites": [["Ca", "4a", 0, 0, 0], ["F", "8c", 0.25, 0.25, 0.25]], "relaxed_in": "r²SCAN", "starting_structure": "a measured one from the Crystallography Open Database", "before_relaxation": {"space_group": "Fm-3m", "cell": {"a": 5.463}, "sites": [["Ca", "4a", 0, 0, 0], ["F", "8c", 0.25, 0.25, 0.25]]}}, "measured": ["Measured at 298 K: a = 5.463 Å (Schreyer et al., Journal of Applied Crystallography, 2014; COD 2300449). The relaxed volume is 1.3% smaller."], "notes_on_the_results": {"notes": ["Relaxed CaF₂: space group Fm-3m, 3 atoms in the primitive cell, 13.41 Å³ per atom, 3.22 g/cm³", "Neighbours: Ca has 8 F at 2.36 Å [CaF₈ cube]. F has 4 Ca at 2.36 Å. The shortest Ca–Ca distance is 3.85 Å.", "Formation energy: −4.245 eV per atom, from fcc Ca (space group Fm-3m) and F₂ molecules.", "Cohesive energy: 5.53 eV per atom, from free atoms. The elements' own are Ca 2.08, F 0.88.", "Magnetism: no moments survive from a start with parallel spins.", "Band gap (r²SCAN): 8.03 eV, indirect, from X to Γ. The least direct gap is 8.29 eV, at Γ."]}, "run_times": {"this_calculation": ["r²SCAN single point, 2 runs (3 atoms): 1 s (1,024 k-points) and 2 s (6×6×6 k-mesh, spin-polarised) on 4 vCPUs (Intel Xeon).", "r²SCAN relaxation (3 atoms, 6×6×6 k-mesh, 4 steps): 2 s on 4 vCPUs (Intel Xeon).", "r²SCAN single point with band energies, 2 runs (3 atoms, 6×6×6 k-mesh): 1 s (bands at 68 k-points) and 1 s (bands at 12 k-points) on 4 vCPUs (Intel Xeon).", "Together these used 28 vCPU-seconds."]}}